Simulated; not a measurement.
{"formula": "Y3Ir2Ag", "space_group": "P4/mmm", "property": "magnetic ground state among collinear orders", "method": {"name": "r²SCAN", "program": "dft", "known_error": "On metals with no moment on V to Ni or in an f shell in our tests, it told rightly whether a magnet has a net moment or is an antiferromagnet in 4 of 7, gave moments to 7 of 18 that have no magnetic order, and made weak magnets' moments several times too large. Its competing phases and elements may have used any of our builds. Put on one zero, their energies agreed within 0.13 meV per atom in nine of ten, but about one magnetic run in fifty ended in another state."}, "notes": ["The moments are spins alone, and a site's is that within a sphere whose radius is about 0.4 of its atom's shortest bond.", "The values with spin–orbit coupling rest on a further run, with no atom moved and the spins started along c. All the others leave it out."], "caution": "Some of these results are doubtful; see the notes after them.", "values": {"magnetic_order": "antiferromagnetic", "kind_of_order_is_decided_in_this_method": false, "net_moment_μB_per_formula_unit": 0.0, "site_moments_μB": {"Ir": [0.18, -0.18]}, "with_spin_orbit": {"sizes_of_spin_moments_μB": {"Ir": 0.25}}, "without_it_on_the_same_k_points": {"sizes_of_spin_moments_μB": {"Ir": 0.28}}, "list_of_orders": [{"order": "the ground state's order (spins opposed in all of the Ir–Ir pairs at 3.51 Å and all at 7.34 Å)", "energy_meV_per_magnetic_atom": -2.3}, {"order": "spins opposed in all of the Ir–Ir pairs at 3.51 Å and none at 7.34 Å", "energy_meV_per_magnetic_atom": -1.2}, {"order": "spins opposed in none of the Ir–Ir pairs at 3.51 Å and all at 7.34 Å", "energy_meV_per_magnetic_atom": -0.9}, {"order": "parallel spins", "energy_meV_per_magnetic_atom": 0}]}, "structure": {"cell": {"a": 3.424, "c": 10.873}, "sites": [["Y", "1a", 0, 0, 0], ["Y", "2g", 0, 0, 0.3138], ["Ir", "2h", 0.5, 0.5, 0.1615], ["Ag", "1d", 0.5, 0.5, 0.5]], "relaxed_in": "r²SCAN", "starting_structure": "a calculated one from the Alexandria database"}, "ground_state": {"method": "r²SCAN", "program": "dft", "energy_above_hull_meV_per_atom": 12}, "notes_on_the_results": {"notes": ["By their coarse meshes of k-points, the list's energies can be several meV off.", "The magnetic order is undecided, since the lowest states are too close to rank with confidence. The values are for one of them. Spins are parallel out to 3.42 Å, and opposed in all of the Ir–Ir pairs at 3.51 Å and in none at 4.84 Å. The spins form alternating (001) layers, 3.5 to 7.4 Å apart. DFT often gives a metal weak moments that the real one lacks, so this one's may not be real.", "This is the lowest state found from 13 collinear starts. The list's distances and energies, per Ir, are from rougher runs with fewer k-points, on the structure relaxed from parallel spins. With the two compared states relaxed and with the full k-points, this state lies 1.2 meV per Ir below the state without moments. The list leaves out the state without moments, which lies at +1.1."]}}